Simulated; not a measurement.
{"formula": "CdSnGeAsP", "space_group": "P1", "property": "orbital make-up of the electronic states", "method": {"name": "r²SCAN, with Löwdin's projections of the states", "program": "our DFT code", "known_error": "In our tests on 61 crystals, our DFT code and VASP agreed within 0.05 eV on a centre and 1 point on a share nine times in ten, but another choice of orbitals often changes a share by 10 to 60% of itself, and typically moves a centre by 0.1 eV, or by 0.3 for an early metal's d and 0.7 for a metal's p."}, "notes": ["Our DFT code projects the states on free atoms' orbitals, made orthogonal by Löwdin's method, and our own script averages over energy, so counts and shares are approximate.", "A shell's centre is the mean energy of the middle 80% of its filled states, over all its element's atoms, and its marks are the means around their 10% and 90% points. Its count includes its share of the bonds, so a formally empty shell has one too.", "In our tests against measurement (in arXiv:1505.05245 and arXiv:2007.11150), r²SCAN put the d states of Zn and Cd 1.6 to 3.2 eV too high.", "Energies are from the Fermi level, and states are counted down to −17 eV. A shell may have gaps between its marks, so its centre is a mean and needn't be a level. Weight in a distant band can pull a mark far out, and the centre too.", "Densities of states are of both spins, and are converged to about 5%, except beside narrow peaks and in dips. Those at the Fermi level are averaged over about 0.1 eV, so beside a steep edge they take in its tail.", "The rest of the states lies in shells that aren't named, such as most elements' outer s, or in no orbital, as between the atoms. Most metals' empty p shells aren't projected on, so their neighbours' counts and shares take in part of that weight.", "These states are calculated without spin–orbit coupling, which would split Sn 5p."], "caution": "The crystal's structure or ground state is in some doubt; see the notes after the results.", "structure": {"cell": {"a": 3.906, "b": 5.083, "c": 6.59, "alpha": 112.63, "beta": 90.16, "gamma": 91.12}, "sites": [["Cd", "1a", 0, 0, 0], ["Sn", "1a", 0.7587, 0.5155, 0.3243], ["Ge", "1a", 0.255, 0.2262, 0.7184], ["As", "1a", 0.2666, 0.8696, 0.3354], ["P", "1a", 0.7656, 0.5148, 0.7161]], "relaxed_in": "r²SCAN", "starting_structure": "a calculated one from the Alexandria database"}, "values": {"filled_shells": {"Cd 4d": {"electrons_per_atom": 10.0, "centre_eV": -9.35, "lower_mark_eV": -9.6, "upper_mark_eV": -9.0}, "Sn 5s": {"electrons_per_atom": 1.5, "centre_eV": -7.35, "lower_mark_eV": -11.9, "upper_mark_eV": -2.4}, "Sn 5p": {"electrons_per_atom": 2.4, "centre_eV": -3.78, "lower_mark_eV": null, "upper_mark_eV": -1.2}, "Ge 4s": {"electrons_per_atom": 1.6, "centre_eV": -8.73, "lower_mark_eV": -12.8, "upper_mark_eV": -2.9}, "Ge 4p": {"electrons_per_atom": 2.6, "centre_eV": -4.1, "lower_mark_eV": null, "upper_mark_eV": -1.4}, "As 4s": {"electrons_per_atom": 1.6, "centre_eV": -11.27, "lower_mark_eV": -13.0, "upper_mark_eV": -5.7}, "As 4p": {"electrons_per_atom": 3.7, "centre_eV": -3.42, "lower_mark_eV": -7.6, "upper_mark_eV": -1.3}, "P 3p": {"electrons_per_atom": 3.8, "centre_eV": -3.75, "lower_mark_eV": -8.0, "upper_mark_eV": -1.4}}, "states_at_the_fermi_level_per_eV_per_atom": 0.036, "mean_states_per_eV_per_atom_in_ranges_from_the_fermi_level": {"−1.5 to 0 eV": 0.25, "−0.3 to 0 eV": 0.038, "0 to 0.3 eV": 0.054, "0 to 1.5 eV": 0.29}, "shares_at_the_fermi_level_percent": {"P 3p": 21, "As 4p": 17, "Sn 5p": 14, "Ge 4p": 11, "Ge 4s": 9, "As 4s": 6, "Sn 5s": 6, "Cd 4d": 1, "the rest": 15}, "states_at_the_fermi_level_per_eV_per_atom_of_its_element": {"Cd 4d": 0.001, "Sn 5s": 0.01, "Sn 5p": 0.025, "Ge 4s": 0.016, "Ge 4p": 0.019, "As 4s": 0.011, "As 4p": 0.031, "P 3p": 0.037}}, "ground_state": {"method": "r²SCAN", "program": "our DFT code", "energy_above_hull_meV_per_atom": 99, "magnetic_order": "none"}, "notes_on_the_results": {"notes": ["Part of Sn 5p lies far down, among the s bands, which pull its lower mark down to −10.7 eV, so that isn't given as a value.", "Part of Ge 4p lies far down, among the s bands, which pull its lower mark down to −10.6 eV, so that isn't given as a value.", "Within 1.5 eV of the Fermi level the density of states, per eV and atom and averaged over about 0.1 eV, is highest (0.66) at the lower end of that range. Within 1.5 eV of the Fermi level it is lowest (0.028) at −0.05 eV.", "The remaining notes are on the crystal's structure and ground state.", "The ground state's bands, in r²SCAN, touch or overlap only slightly, and that functional can close a real gap."]}, "run_times": {"this_property": ["Our DFT code, r²SCAN single point with density of states (5 atoms, 432 k-points, 2,618-point k-mesh for the density of states): 58 s on 16 vCPUs (AMD EPYC)."]}}